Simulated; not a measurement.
{"formula": "Mg4TiAu5", "space_group": "Pmmm", "property": "Mössbauer parameters", "of": {"nucleus": "197Au"}, "method": {"name": "r²SCAN", "program": "dft", "known_error": "Those of linear gold(I) were 11 to 38% too small, and those of square-planar gold(III) up to 1.9 mm/s off, most of all where the measured one is near zero. These runs use the DFT code's usual PAW data, as the ground state did."}, "notes": ["The hyperfine field rests on the calculated magnetic order, leaves out its orbital and dipolar parts, which can be as large, and isn't given as a value. It has hardly been tested at this nucleus, and may be several times off.", "Spin–orbit coupling is left out, which can move the gradients at and beside Au. In our tests it moved some heavy elements' by next to nothing, and Bi's in Bi₂Se₃ by over half.", "The gradients are those of the magnetic state, whose order, uneven filling of the orbitals or slight distortion can give a site a gradient or an asymmetry that the structure's symmetry forbids.", "The line was fitted to shifts from −1.47 to +2.45 mm/s, so one outside that range may be further off.", "The remaining notes are on the crystal's structure and ground state.", "r²SCAN can give a metal moments that are too large, or that the real one lacks, and can choose the wrong order."], "caution": "Some of these results are doubtful; see the notes after them.", "structure": {"cell": {"a": 3.198, "b": 6.441, "c": 16.885}, "sites": [["Mg", "4u", 0, 0.24, 0.2005], ["Mg", "4u", 0, 0.2529, 0.4007], ["Ti", "2m", 0, 0.2753, 0], ["Au", "1d", 0.5, 0, 0.5], ["Au", "1h", 0.5, 0.5, 0.5], ["Au", "2s", 0.5, 0, 0.0904], ["Au", "2s", 0.5, 0, 0.3047], ["Au", "2t", 0.5, 0.5, 0.1071], ["Au", "2t", 0.5, 0.5, 0.298]], "relaxed_in": "r²SCAN", "starting_structure": "a calculated one from the Alexandria database"}, "values": {"sites": {"Au1": {"isomer_shift_mm_per_s": null, "quadrupole_splitting_mm_per_s": null, "contact_hyperfine_field_T": null}, "Au2": {"isomer_shift_mm_per_s": null, "quadrupole_splitting_mm_per_s": null, "contact_hyperfine_field_T": null}, "Au3": {"isomer_shift_mm_per_s": null, "quadrupole_splitting_mm_per_s": -0.18, "contact_hyperfine_field_T": null}, "Au4": {"isomer_shift_mm_per_s": null, "quadrupole_splitting_mm_per_s": 0.37, "contact_hyperfine_field_T": null}, "Au5": {"isomer_shift_mm_per_s": null, "quadrupole_splitting_mm_per_s": -0.28, "Vzz_1e21_V_per_m2": -2.66, "asymmetry": 0.12, "Vzz_axis": "along c", "contact_hyperfine_field_T": null}, "Au6": {"isomer_shift_mm_per_s": null, "quadrupole_splitting_mm_per_s": null, "contact_hyperfine_field_T": null}}}, "ground_state": {"method": "r²SCAN", "program": "dft", "energy_above_hull_meV_per_atom": 13, "magnetic_order": "antiferromagnetic", "kind_of_order_is_decided_in_this_method": false}, "notes_on_the_results": {"notes": ["The parameters are for atoms at rest. Velocities are for the γ ray of 77.3 keV. The splitting has the sign of eQVzz, for the ground level's tabulated quadrupole moment Q of +547 mb (Stone, IAEA, INDC(NDS)-0833, 2021). A site's number counts its element's sites in the structure's order.", "At Au1 the isomer shift comes out as +4.17 mm/s.", "At Au1 the calculation gives a quadrupole splitting of +0.03 mm/s, from Vzz = +0.29 along c and η = 0.14 (a coarser mesh of k-points changes it by 0.08 mm/s), with Vzz in 10²¹ V/m². The mesh changes the quadrupole splitting by more than its size, so it isn't given as a value.", "At Au1 the calculation gives a contact hyperfine field of zero.", "At Au2 the isomer shift comes out as +4.50 mm/s.", "At Au2 the quadrupole splitting comes out as 0.37 mm/s in size. That isn't given as a value, since a coarser mesh of k-points changes it by 0.15 mm/s.", "At Au2 the calculation gives a contact hyperfine field of size 3.4 T.", "At Au3 the isomer shift comes out as +4.47 mm/s.", "At Au3, a coarser mesh of k-points changes the quadrupole splitting by 0.06 mm/s.", "So its gradient, in 10²¹ V/m², isn't given as a value: Vzz = −1.57 along a and η = 0.78.", "At Au3 the calculation gives a contact hyperfine field of zero.", "At Au4 the isomer shift comes out as +4.49 mm/s.", "At Au4, a coarser mesh of k-points changes the quadrupole splitting by 0.11 mm/s.", "So its gradient, in 10²¹ V/m², isn't given as a value: Vzz = +3.24 along c and η = 0.68.", "At Au4 the calculation gives a contact hyperfine field of zero.", "At Au5 the isomer shift comes out as +4.83 mm/s.", "At Au5, a coarser mesh of k-points changes the quadrupole splitting by 0.04 mm/s.", "At Au5 the calculation gives a contact hyperfine field of size 58.8 T.", "At Au6 the isomer shift comes out as +4.09 mm/s.", "At Au6 the quadrupole splitting comes out as 0.23 mm/s in size. That isn't given as a value, since a coarser mesh of k-points changes it by 0.13 mm/s.", "At Au6 the calculation gives a contact hyperfine field of size 1.8 T.", "By Löwdin's projections in the DFT code, Au3's d orbitals hold 9.70 electrons, and dxy + dx²−y² − (dxz + dyz)/2 − dz² is −0.01, with z along the axis of Vzz; Au4's d orbitals hold 9.83 electrons, and dxy + dx²−y² − (dxz + dyz)/2 − dz² is 0.00, with z along the axis of Vzz; Au5's d orbitals hold 9.70 electrons, and dxy + dx²−y² − (dxz + dyz)/2 − dz² is +0.01, with z along the axis of Vzz. These counts move charge from anions to cations, so they compare only between sites with like neighbours, and to about 0.03 electron. A positive imbalance makes Vzz more positive, but uneven p orbitals, which aren't counted, often outweigh it.", "The isomer shift is against a source in Pt, from the density at the nucleus by a straight line that is fitted to the measured shifts of 12 sites. It misses those by nearly a fifth of their range, so the shift isn't given as a value.", "The remaining notes are on the crystal's structure and ground state.", "The crystal's relaxation began in space group P4/mmm with 10 atoms in the primitive cell, and didn't keep that symmetry.", "The magnetic order is undecided, since the lowest states are too close to rank with confidence.", "Against the structure on which the magnetic orders were first compared, the lowest one's relaxation shifts atoms by up to 0.16 Å."]}, "run_times": {"this_property": ["r²SCAN single point with electric field gradients, 2 runs (40 atoms, 144 k-points, spin-polarised): 3.2 to 7.8 min each on 16 vCPUs (Intel Xeon).", "r²SCAN search for the lowest filling of the orbitals with electric field gradients (40 atoms, 144 k-points, spin-polarised): 7.0 min on 16 vCPUs (Intel Xeon).", "r²SCAN single point with electric field gradients on a coarser k-mesh as a check (40 atoms, 84 k-points, spin-polarised): 3.6 min on 16 vCPUs (Intel Xeon).", "r²SCAN single point (40 atoms, 128 k-points, spin-polarised): 4.1 min on 16 vCPUs (Intel Xeon).", "Together these used 6.9 vCPU-hours."]}}